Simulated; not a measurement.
{"material": "amorphous Hf₀.₉Zn₀.₁O₁.₃₈N₀.₃₅ on GaN", "family": "amorphous insulators on GaN and silicon carbide", "design": {"channel": "GaN", "host": "Hf", "guest": "Zn", "share": 0.1, "nitrogen": 0.2}, "what": "one cell of amorphous Hf₀.₉Zn₀.₁O₁.₃₈N₀.₃₅", "formula": "Hf36Zn4N14O55", "method": "Quenched from the melt with the learned potential PET-MAD, which also gave the vibrations, and relaxed with its cell in r²SCAN (our DFT code). The gap with vibrations is from one snapshot, so its difference from the gap at rest is noisy. A gap is at Γ. It passes over one filled level for every 20 anions, and up to as many empty ones that are spread over fewer than ten atoms. The optical permittivity is from r²SCAN in VASP.", "check_against_measurements": {"summary": "Barriers for holes were compared with 18 photoemission values from three groups, mostly of simple oxides on GaN. A change of insulator within one group's values was 0.63 eV off, against 1.03 eV for predicting no change, but among the metal oxides alone it was hardly better than predicting no change. Barriers for electrons failed the same check (1.6 eV off, no better than no change), and oxynitrides, the interface's own dipole and the other properties are unchecked.", "properties": {"barrier for holes": {"bar": "missed, with an error in a change of 0.63 eV, where 0.5 was allowed and predicting no change gives 1.03", "least_change_taken_as_resolved": "0.65 eV"}}, "failed": {"barrier for electrons": "an error in a change of 1.63 eV, against a bar of 0.50 and 1.60 for predicting no change"}}, "known_limit": "Against 12 measured cases on GaN and SiC, ten of this method's conduction edges were within about 0.8 eV, as often high as low. MgO's was about 3 eV too low, and that of an oxide of Al and Ti 1.5 eV too high. So a change in the barrier for electrons between insulators was no better than predicting none.", "caveats": ["By our own rule, a cell is partly crystallised if its cations' strongest Bragg peak is over half a perfect crystal's. Glassy ones have 0.15 to 0.4 of it, and some lie between.", "The hybrid's gaps of these glasses can miss those of real films by about 2 eV either way. Silica's is 9.9 eV against a measured 8.9 (Afanas'ev and Stesmans, 2000), and MgO's barriers on GaN are 2.3 eV for holes and 0.1 for electrons, against a measured 1.2 and 2.8 (Supardan and colleagues, 2019)."], "quench_ps": 13.8, "partly_crystallised": false, "density_g_cm3": 9.055, "optical_permittivity_zz": 4.697, "gap_ev": {"r2scan": 3.613, "hse06": 4.487, "dielectric_dependent_pbe0": 4.92, "dielectric_dependent_pbe0_with_vibrations": 4.92}, "cations": {"Hf": {"anions_around": 6.222, "median_bond_angstrom": 2.13}, "Zn": {"anions_around": 3.75, "median_bond_angstrom": 1.983}}, "largest_force_left_ev_angstrom": 0.05, "structure_from_learned_potential": {"lattice_angstrom": [[11.288, 0.0, 0.0], [0.0, 11.288, 0.0], [0.0, 0.0, 11.288]], "sites_fractional": [["Hf", 0.8439, 0.3683, 0.8818], ["Hf", 0.8292, 0.5439, 0.4525], ["Hf", 0.8347, 0.8378, 0.7576], ["O", 0.04, 0.2524, 0.6723], ["Hf", 0.3414, 0.8191, 0.012], ["O", 0.4736, 0.3163, 0.8295], ["Hf", 0.4411, 0.0896, 0.2526], ["O", 0.9033, 0.4708, 0.2978], ["O", 0.4092, 0.8475, 0.5681], ["N", 0.4033, 0.359, 0.0485], ["O", 0.7952, 0.0081, 0.8008], ["Hf", 0.7814, 0.4197, 0.1673], ["O", 0.493, 0.9225, 0.1633], ["N", 0.2829, 0.1381, 0.5667], ["O", 0.2513, 0.3103, 0.7199], ["O", 0.1698, 0.2765, 0.0132], ["Zn", 0.0298, 0.8344, 0.0719], ["O", 0.1103, 0.2422, 0.2593], ["Hf", 0.8936, 0.2657, 0.5683], ["Hf", 0.6005, 0.9702, 0.0217], ["Hf", 0.4548, 0.8078, 0.3027], ["Hf", 0.6757, 0.1305, 0.7301], ["N", 0.5627, 0.296, 0.6193], ["O", 0.9218, 0.2241, 0.9511], ["O", 0.6356, 0.3705, 0.2664], ["N", 0.3954, 0.5399, 0.65], ["O", 0.5018, 0.4368, 0.4365], ["Hf", 0.1988, 0.0848, 0.0106], ["Hf", 0.1216, 0.8816, 0.8338], ["O", 0.774, 0.0085, 0.0638], ["N", 0.293, 0.7857, 0.8288], ["Zn", 0.7494, 0.1222, 0.193], ["N", 0.1894, 0.9031, 0.0129], ["O", 0.0168, 0.8988, 0.2399], ["Hf", 0.6438, 0.6327, 0.9483], ["O", 0.3766, 0.4688, 0.2602], ["Hf", 0.2882, 0.3135, 0.18], ["O", 0.5524, 0.785, 0.7334], ["Hf", 0.7073, 0.9943, 0.4521], ["O", 0.7661, 0.3708, 0.483], ["Hf", 0.0115, 0.2898, 0.1029], ["Hf", 0.0482, 0.7124, 0.5708], ["O", 0.8732, 0.6574, 0.5914], ["O", 0.6145, 0.1223, 0.9054], ["O", 0.9764, 0.4359, 0.5306], ["N", 0.9175, 0.4413, 0.0398], ["Hf", 0.0072, 0.0751, 0.2918], ["Hf", 0.42, 0.2071, 0.6786], ["O", 0.4704, 0.6697, 0.1849], ["O", 0.2266, 0.9616, 0.6945], ["O", 0.3113, 0.6399, 0.0077], ["O", 0.1534, 0.6039, 0.6533], ["Hf", 0.6093, 0.2968, 0.4424], ["O", 0.5921, 0.1235, 0.3843], ["O", 0.3794, 0.962, 0.3625], ["O", 0.159, 0.0429, 0.3774], ["O", 0.7976, 0.2669, 0.7356], ["O", 0.7034, 0.4796, 0.827], ["O", 0.2986, 0.15, 0.8584], ["N", 0.5131, 0.0575, 0.6922], ["O", 0.2826, 0.7833, 0.2238], ["O", 0.697, 0.6047, 0.3595], ["Hf", 0.1139, 0.4283, 0.6752], ["O", 0.6696, 0.5545, 0.1105], ["O", 0.9575, 0.4601, 0.773], ["Hf", 0.0842, 0.4797, 0.3585], ["Hf", 0.1965, 0.2194, 0.4322], ["Hf", 0.5778, 0.7484, 0.5632], ["N", 0.1469, 0.8273, 0.4796], ["O", 0.7056, 0.3361, 0.0154], ["O", 0.6239, 0.7973, 0.9955], ["O", 0.7306, 0.8678, 0.5929], ["O", 0.7761, 0.6949, 0.8376], ["O", 0.4644, 0.6626, 0.418], ["Hf", 0.5534, 0.5376, 0.2778], ["Hf", 0.2697, 0.9547, 0.5084], ["Hf", 0.9106, 0.0384, 0.9465], ["Zn", 0.8222, 0.5679, 0.7267], ["O", 0.3534, 0.2322, 0.3352], ["N", 0.9512, 0.8602, 0.9196], ["O", 0.03, 0.0926, 0.1028], ["O", 0.2079, 0.4831, 0.8479], ["N", 0.1515, 0.4527, 0.1827], ["N", 0.2015, 0.3993, 0.4814], ["O", 0.2177, 0.608, 0.3618], ["O", 0.6007, 0.8562, 0.4033], ["O", 0.6497, 0.5837, 0.6058], ["Hf", 0.5505, 0.263, 0.0005], ["Hf", 0.4235, 0.9018, 0.7454], ["Hf", 0.3261, 0.6116, 0.8092], ["Hf", 0.2993, 0.3373, 0.9014], ["N", 0.3258, 0.1287, 0.1268], ["O", 0.8273, 0.0296, 0.3303], ["O", 0.8623, 0.249, 0.2007], ["O", 0.9992, 0.6464, 0.4011], ["N", 0.0763, 0.0573, 0.8558], ["O", 0.0889, 0.6855, 0.1471], ["Hf", 0.554, 0.4668, 0.7059], ["Hf", 0.2812, 0.5968, 0.1766], ["O", 0.9956, 0.1854, 0.4481], ["O", 0.0009, 0.8323, 0.6941], ["Hf", 0.3485, 0.5195, 0.476], ["Zn", 0.0301, 0.5478, 0.0863], ["Hf", 0.1188, 0.7753, 0.3117], ["Hf", 0.1696, 0.1387, 0.725], ["O", 0.5808, 0.1374, 0.1364], ["O", 0.497, 0.5744, 0.8643], ["O", 0.7629, 0.1257, 0.5625], ["O", 0.4468, 0.94, 0.9258]]}, "structure_after_r2scan": {"lattice_angstrom": [[10.925, -0.167, -0.062], [-0.167, 11.603, -0.061], [-0.062, -0.061, 11.234]], "sites_fractional": [["Hf", 0.8287, 0.3534, 0.8864], ["Hf", 0.8096, 0.5442, 0.475], ["Hf", 0.8317, 0.8221, 0.7522], ["O", 0.0331, 0.2489, 0.6684], ["Hf", 0.3618, 0.8159, 0.0033], ["O", 0.4807, 0.3133, 0.8319], ["Hf", 0.4499, 0.0913, 0.2533], ["O", 0.8828, 0.474, 0.3077], ["O", 0.4151, 0.8481, 0.5572], ["N", 0.4083, 0.3758, 0.046], ["O", 0.7951, 0.9861, 0.8048], ["Hf", 0.7755, 0.4113, 0.1691], ["O", 0.482, 0.9231, 0.1554], ["N", 0.2833, 0.1408, 0.5669], ["O", 0.2488, 0.3099, 0.7193], ["O", 0.1763, 0.2746, 0.0089], ["Zn", 0.0464, 0.8338, 0.072], ["O", 0.1331, 0.2283, 0.2487], ["Hf", 0.8847, 0.2656, 0.5592], ["Hf", 0.6055, 0.9686, 0.0218], ["Hf", 0.4447, 0.8135, 0.3007], ["Hf", 0.6917, 0.1124, 0.739], ["N", 0.5375, 0.3123, 0.6054], ["O", 0.9138, 0.2128, 0.9476], ["O", 0.6195, 0.379, 0.2628], ["N", 0.3941, 0.5466, 0.6478], ["O", 0.4995, 0.4571, 0.432], ["Hf", 0.2163, 0.0883, 0.0072], ["Hf", 0.1331, 0.8848, 0.8331], ["O", 0.7838, 0.9928, 0.0696], ["N", 0.3048, 0.7877, 0.8212], ["Zn", 0.7617, 0.1145, 0.1939], ["N", 0.2122, 0.9101, 0.0143], ["O", 0.0228, 0.9006, 0.2381], ["Hf", 0.6374, 0.6301, 0.956], ["O", 0.3702, 0.4822, 0.2574], ["Hf", 0.2974, 0.3256, 0.1812], ["O", 0.5767, 0.7892, 0.7185], ["Hf", 0.7099, 0.9959, 0.453], ["O", 0.7499, 0.3651, 0.4806], ["Hf", 0.0157, 0.2858, 0.0987], ["Hf", 0.0497, 0.7116, 0.5792], ["O", 0.8715, 0.6594, 0.6205], ["O", 0.6232, 0.1181, 0.9092], ["O", 0.9663, 0.4409, 0.5392], ["N", 0.9128, 0.4279, 0.0392], ["Hf", 0.0135, 0.0743, 0.2863], ["Hf", 0.4261, 0.2023, 0.6838], ["O", 0.4631, 0.6781, 0.1795], ["O", 0.2354, 0.9666, 0.6935], ["O", 0.294, 0.6477, 0.0046], ["O", 0.1528, 0.6024, 0.6627], ["Hf", 0.5794, 0.3033, 0.4308], ["O", 0.5954, 0.126, 0.3852], ["O", 0.3746, 0.9683, 0.3561], ["O", 0.1541, 0.0477, 0.3899], ["O", 0.7815, 0.2671, 0.73], ["O", 0.6996, 0.4797, 0.8345], ["O", 0.3079, 0.1569, 0.8541], ["N", 0.5258, 0.0567, 0.6789], ["O", 0.2692, 0.7778, 0.2379], ["O", 0.6898, 0.6258, 0.3763], ["Hf", 0.1104, 0.4244, 0.6779], ["O", 0.6725, 0.5556, 0.118], ["O", 0.9566, 0.4453, 0.7832], ["Hf", 0.0682, 0.4795, 0.3639], ["Hf", 0.2001, 0.2258, 0.4323], ["Hf", 0.588, 0.7443, 0.5441], ["N", 0.1453, 0.8266, 0.4808], ["O", 0.6919, 0.3268, 0.0206], ["O", 0.5964, 0.7901, 0.9955], ["O", 0.7449, 0.8625, 0.5764], ["O", 0.7784, 0.6926, 0.8563], ["O", 0.4558, 0.6708, 0.4123], ["Hf", 0.5523, 0.5506, 0.2743], ["Hf", 0.2697, 0.9585, 0.5081], ["Hf", 0.9195, 0.0276, 0.9497], ["Zn", 0.8396, 0.5642, 0.7577], ["O", 0.3748, 0.241, 0.337], ["N", 0.9629, 0.8563, 0.919], ["O", 0.0387, 0.09, 0.0985], ["O", 0.2039, 0.4806, 0.8475], ["N", 0.1384, 0.4458, 0.1869], ["N", 0.1958, 0.4004, 0.4806], ["O", 0.201, 0.6058, 0.3648], ["O", 0.6012, 0.8602, 0.3942], ["O", 0.6553, 0.5763, 0.6003], ["Hf", 0.5309, 0.2465, 0.008], ["Hf", 0.4399, 0.8974, 0.7331], ["Hf", 0.316, 0.6146, 0.8014], ["Hf", 0.3027, 0.346, 0.8984], ["N", 0.3604, 0.1537, 0.1109], ["O", 0.8336, 0.0285, 0.3319], ["O", 0.8671, 0.2482, 0.2028], ["O", 0.9812, 0.6473, 0.4155], ["N", 0.0865, 0.0551, 0.8585], ["O", 0.0782, 0.6799, 0.1485], ["Hf", 0.5519, 0.4679, 0.7049], ["Hf", 0.2686, 0.6046, 0.1745], ["O", 0.9971, 0.2058, 0.4337], ["O", 0.0061, 0.8362, 0.6938], ["Hf", 0.3432, 0.5276, 0.4746], ["Zn", 0.0211, 0.5425, 0.0846], ["Hf", 0.0993, 0.7688, 0.3178], ["Hf", 0.1672, 0.1412, 0.7225], ["O", 0.5955, 0.1244, 0.1399], ["O", 0.4882, 0.5744, 0.8631], ["O", 0.7833, 0.111, 0.5708], ["O", 0.4572, 0.9467, 0.9117]]}, "run_times": ["r²SCAN and HSE06 on the channel's crystal in our DFT code (4 atoms): 11 s on 16 vCPUs (Intel Xeon).", "melt, quench and vibrations of the glass with PET-MAD, 6 runs (109 atoms): 1,835 to 1,954 s each on 4 vCPUs (AMD EPYC).", "r²SCAN relaxation of the glass in our DFT code, 6 runs (109 atoms): 480 to 856 s each on 16 vCPUs (Intel Xeon).", "levels of the glass in our DFT code, once with HSE06 and twice with dielectric-dependent PBE0, 6 runs (109 atoms): 718 to 1,868 s each on 16 vCPUs (Intel Xeon).", "melt and quench of the insulator on the channel with PET-MAD, 10 runs (285 atoms): 658 to 2,030 s each on 16 vCPUs (AMD EPYC, Intel Xeon).", "r²SCAN relaxation of the stack in our DFT code, 10 runs (375 atoms): 601 to 1,968 s each on 16 vCPUs (Intel Xeon)."]}